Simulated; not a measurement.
{"property": "migration barrier of a dopant or an impurity", "host": "SrTiO3", "host_structure": "tetragonal", "guest": "Au", "defect": "interstitial Au", "charge": 3, "unpaired_electrons": 0, "choice_of_charge": "A rough first look in r²SCAN tried the charges +3, +1 and −1, and set aside −1, for which it had no lowest form that held its carriers. This one was taken as the lowest of the rest over part of the gap. It needn't be the stable one at a given Fermi level.", "definition": "The highest point of the lowest path that was found on which the guest can travel without end in at least one direction, counted from the defect's lowest form (a form is a relaxed local minimum), at a fixed charge and spin. As for diffusion in equilibrium, the path needn't pass through that form, though a guest that starts there has to get out of it first. The guest may take a host atom's site while that atom stays beside it (within 3.3 Å for the lowest form, unless the path has a lower one, and about 4.7 Å on the way, or 0.3 Å more in the larger cell). It leaves out the energy to form the defect, and any trapping at others.", "method": "Plane-wave PAW DFT in our DFT code, on the host's r²SCAN lattice, with the supercell fixed and all atoms free. Forms were relaxed from many starts and joined by climbing-image elastic bands, in r²SCAN at 420 eV, in 80 sites with one mean-value k-point. The search then went on from its low forms and hops in 270 sites with one mean-value k-point. In all it took 155 relaxations and 128 bands in r²SCAN. r²SCAN's barrier is from single points on the deciding structures, at 520 eV with 2×2×2 k-points. HSE06's adds to each of those the change from r²SCAN to HSE06 in the 80-site cell, where both relaxed the forms and the bands. HSE06 had no search of its own. The barrier has no spin polarisation. Single points at 420 eV, with the searches' k-points, then tested the lowest form and the highest saddle against r²SCAN's triplet and, if that lay under 2.5 eV above, against a start with opposite spins. Warnings about magnetism can come from those. A charged cell has a uniform background, and no correction, which would nearly cancel in a barrier. There is no zero-point, thermal, spin–orbit or added dispersion term.", "known_errors": "Against measured barriers of interstitials, r²SCAN missed 13 in covalent semiconductors, mostly silicon, by 0.11 eV on average (at worst 0.75 too low); 5 of H, Li and He in TiO₂, SnO₂ and In₂O₃ by 0.42 eV on average (at worst 1.15 too low); and 10 loosely measured ones, most in nitrides, by 0.43 eV on average (at worst 1.15 too low). HSE06 did about as well. None was of a halogen or in HfO₂, ZrO₂ or Al₂O₃, and a measured barrier can include trapping or be along a harder direction. The search can miss a lower form or path. A second one, with other random starts and twice the effort, moved 3 of 97 barriers by over 0.1 eV. VASP, on the same structures, came within 0.02 eV of 18 r²SCAN barriers of closed-shell defects in hosts with a gap, on average, and 0.11 at worst.", "doubts": ["Some of these results are doubtful; see the notes after them."], "migration_barrier_eV": {"r2SCAN": 2.95, "HSE06": 3.04}, "r2SCAN_barrier_is_for_travel": "in all three dimensions, to within about 0.05 eV", "directions": {"about": "These are r²SCAN's as relaxed, and those by extent count from form A. Directions and planes are in the conventional cell, and stand for their equivalents, which together may span more dimensions than one path does. All but the lowest had a lighter search, and so are upper bounds.", "r2SCAN_barriers_by_extent_of_travel_eV": {"within the (1 1 0) plane": 2.95, "in all three dimensions": 2.96}}, "path": {"about": "Structures and energies here are r²SCAN's as relaxed, before the final single points, and energies count from form A. A letter stands for all of a form's copies by symmetry, and a hop may be taken either way. Up to five of the lowest forms are listed, with those on the path. Other atoms than those named may lie well off their sites.", "forms": {"A": {"r2SCAN_energy_eV": 0.0, "is": "Au between the sites. Nearest to the guest are 4 O at 1.98 to 1.99 Å."}, "B": {"r2SCAN_energy_eV": 0.07, "is": "Au between the sites. Nearest to the guest are 4 O at 1.98 to 1.99 Å."}, "C": {"r2SCAN_energy_eV": 0.09, "is": "Au between the sites. Nearest to the guest are 4 O at 1.98 to 1.99 Å."}, "D": {"r2SCAN_energy_eV": 2.35, "is": "Au between the sites. Nearest to the guest are 2 O at 1.98 to 2.02 Å and 1 O at 2.43 Å."}, "E": {"r2SCAN_energy_eV": 2.49, "is": "Au between the sites. Nearest to the guest are 5 O at 2.00 to 2.26 Å and 1 Sr at 2.50 Å."}, "F": {"r2SCAN_energy_eV": 2.59, "is": "Au 1.0 Å from a site of O, with a displaced O atom 1.9 Å from it. Nearest to the guest are 4 O at 1.93 to 2.04 Å."}}, "hops": [{"hop": 1, "between": ["C", "E"], "largest_moves": "Au by 0.9 Å and O by 0.8 Å", "r2SCAN_energies_along_it_eV": [0.09, 0.02, 0.55, 2.76, 2.84, 2.51]}, {"hop": 2, "between": ["F", "E"], "largest_moves": "O by 1.1 Å and Au by 1.0 Å", "r2SCAN_energies_along_it_eV": [2.6, 2.64, 2.84, 2.95, 2.68, 2.49], "is_the_highest": true}, {"hop": 3, "between": ["B", "F"], "largest_moves": "Au by 1.3 Å", "r2SCAN_energies_along_it_eV": [0.07, 0.1, 0.4, 2.87, 2.65, 2.6]}], "a_sequence_of_hops_that_repeats": [1, 2, 3, 3, 2, 1], "at_the_highest_saddle": "Nearest to the guest are 5 O at 2.03 to 2.21 Å and 1 Sr at 2.46 Å.", "in_HSE06": "Its value is from another path than this one, which comes close in r²SCAN."}, "r2SCAN_as_relaxed_by_sites_in_the_supercell_eV": {"80": 3.27, "270": 2.95, "80, for the larger cell's form and saddle": 3.27}, "structures": {"about": "The cells are the host's r²SCAN ones. The atoms are those within 4.5 Å of the guest, in Å from it, as r²SCAN relaxed them. The saddle needn't lie beside the lowest form.", "space_group": "I4/mcm (140)", "conventional_cell_ang": [[5.518, 0.0, 0.0], [0.0, 5.518, 0.0], [0.0, 0.0, 7.827]], "supercell_ang": [[-16.554, 0.0, 0.0], [0.0, 16.554, 0.0], [8.277, -8.277, -11.741]], "lowest_form": ["Au 0.00 0.00 0.00", "O 1.39 -1.41 -0.09", "O -1.41 1.39 0.06", "O -1.39 -1.41 -0.12", "O 1.41 1.40 0.09", "Sr -0.01 0.00 -2.64", "Sr -0.02 -0.07 2.66", "Ti -0.01 2.92 0.06", "Ti 2.92 -0.03 0.08", "Ti -2.94 -0.03 0.08", "Ti -0.01 -2.94 0.09", "O 0.01 2.59 -1.99", "O -0.02 -2.63 1.96", "O -2.71 -0.13 1.96", "O 2.71 0.09 -1.99", "O 2.75 -0.13 1.96", "O -2.76 0.09 -1.99", "O -0.02 2.86 1.95", "O 0.01 -2.88 -1.98", "Sr 2.75 2.74 -1.94", "O -1.39 4.12 -0.12", "O 1.37 4.13 -0.09", "O 4.14 1.35 0.07", "O -4.13 1.36 0.09", "Sr -2.77 2.74 -1.94", "O 4.12 -1.41 -0.11", "O 1.38 -4.14 0.10", "O -4.13 -1.40 -0.07", "Sr 2.75 -2.78 -1.95", "O -1.39 -4.15 0.08", "Sr -2.77 -2.78 -1.95", "Sr 2.75 2.74 2.06", "O 1.41 1.40 3.92", "Sr -2.77 2.73 2.05", "Sr 2.75 -2.79 2.04", "O -1.41 1.40 3.95", "O -1.42 -1.44 -3.94", "Sr -2.78 -2.79 2.04", "O 1.41 -1.44 -3.95"], "highest_saddle": ["Au 0.00 0.00 0.00", "O -0.43 1.78 -0.87", "O 1.78 -0.46 -0.88", "O 0.46 -1.77 0.92", "O -1.78 0.44 0.94", "O 0.81 1.08 1.75", "Sr -1.18 -1.26 -1.76", "Ti -0.62 2.22 1.26", "Ti 2.28 -0.80 1.14", "Sr 2.16 2.10 -1.05", "Sr -0.70 -0.77 3.03", "O 0.52 0.49 -3.16", "O -2.26 -2.29 0.86", "Ti -0.71 1.93 -3.06", "Ti -3.49 -0.87 0.86", "Ti 2.01 -0.79 -3.06", "O 3.57 0.50 1.02", "Ti -0.78 -3.58 0.87", "O -3.53 -0.80 -1.05", "O -2.20 0.61 -3.01", "O 0.64 -2.25 -3.02", "O -0.78 -3.59 -1.06", "O 2.20 -0.99 2.97", "O 0.46 3.68 1.02", "O -1.07 2.34 3.03", "O -2.25 3.26 0.79", "O 3.28 -2.24 0.79", "Sr -3.44 1.91 -1.05", "Sr 2.00 -3.55 -1.07", "Sr 2.27 2.14 3.10", "O 0.70 3.28 -2.94", "O 3.31 0.68 -2.95"]}, "notes_on_the_results": {"doubts": ["r²SCAN's barrier changed by -0.31 eV from the smaller supercell to the larger, so it may not be converged in the cell's size."]}, "warnings_in_any_run_including_those_set_aside": {"cutoff_below_recommended": "The cutoff of 420 eV is below the recommended 500 eV.", "changed_orbitals": "An atom's p, d or f electrons moved to other orbitals or atoms between two SCF runs.", "neb_electronic_states": "The barrier may be based on energies from two different electronic states.", "neb_end_point": "The last end point is at least 0.021 eV higher than another geometry on the same side of the energy maximum, so the barrier from this end point is underestimated.", "lost_moment": "An atom or the cell lost its initial magnetic moment."}, "run_times": ["a first look at one charge, with several r²SCAN relaxations side by side, in our DFT code (81 atoms): 273 s on 16 vCPUs (AMD EPYC).", "a stretch of the search, which is many r²SCAN relaxations and elastic bands, in our DFT code, 11 runs (81 to 271 atoms): 907 to 8,971 s each on 16 vCPUs (AMD EPYC).", "r²SCAN single point, in our DFT code, 2 runs (81 atoms): 15 to 31 s each on 16 vCPUs (AMD EPYC).", "r²SCAN single point, at the higher cutoff and on the finer mesh, in our DFT code, 10 runs (271 atoms): 391 to 526 s each on 16 vCPUs (AMD EPYC).", "relaxations in r²SCAN and then in HSE06, in our DFT code, 3 runs (81 atoms): 77 to 113 s each on 16 vCPUs (AMD EPYC).", "elastic bands in r²SCAN and then in HSE06, with their ends' relaxations, in our DFT code, 7 runs (81 atoms): 379 to 693 s each on 16 vCPUs (AMD EPYC).", "HSE06 single point, in our DFT code (81 atoms): 34 s on 16 vCPUs (AMD EPYC).", "r²SCAN single points that test a closed shell against spin-polarised states, in our DFT code (271 atoms): 785 s on 16 vCPUs (AMD EPYC).", "r²SCAN and HSE06 single points that test a closed shell against spin-polarised states, in our DFT code, 2 runs (81 atoms): 197 to 220 s each on 16 vCPUs (AMD EPYC)."]}